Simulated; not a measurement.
{"material": "amorphous SiO₂/largely crystalline HfO₂ with an oxide layer of 75% Ge and 25% B", "family": "dipole layers between amorphous silica and largely crystalline hafnia", "design": {"dopant": "Ge", "codopant": "B", "share": 25}, "added_cations_1e14_per_cm2": {"B": 1.81, "Ge": 5.44}, "method": "Learned potentials made this structure. NEP89 quenched the two films, and PET-MAD relaxed them, and then, with every mass set to 25 u, melted the middle of the stack at 5000 K, held it at 3200 K for 4.5 ps, cooled it to 1400 K in 9 ps and then to 100 K, and relaxed it. r²SCAN at 500 eV (PAW, Γ point, dipole correction) then relaxed it for up to 12 steps, towards 0.12 eV/Å. Atoms tagged 0 stayed where the potentials put them, and those tagged 2 moved as one body. The undoped stacks' and crystalline oxides' values were calculated beforehand in the DFT code, with the same PAW files. A threshold shift is the vacuum step of a blank, which is the same stack with a layer of HfO₂, less this stack's.", "check_against_measurements": "This method missed its check: for six elements, differences between mean shifts were 0.32 V off, where 0.25 was allowed and predicting no change gives 0.44. That supports a large change's direction, and not its size. The other quantities are unchecked. No measured shift was compared for B. No measured shift was compared for Ge.", "limits": "There is no silicon channel, gate metal or fixed charge, and the layer was put at the interface by hand. The potentials have no explicit long-range electrostatics. PET-MAD's energies favour large dipoles more than r²SCAN's do, so it probably exaggerates differences between layers. The slab's free faces can set its gap. The melt's height is fixed by an assumed volume for each oxide, which the added thickness mostly repeats.", "note": "This is one small glass. Its step scatters from glass to glass by 0.6 to 1.2 V, depending on the layer, so only the mean of many is a prediction. A state's shares are as the DFT code divides it among the atoms, and another division would give other shares.", "zero_of_the_shifts": "The blank only adds HfO₂ to HfO₂, which should shift nothing, yet its vacuum step lies 0.26 ± 0.05 V from that of the stack with no layer, for an unknown cause. So the zero of these shifts is unsure by about that much, and those from the blank were mostly more negative than the measured ones. This layer's mean shift is negative from the blank and positive from the stack with no layer, so the calculation doesn't show which way it moves a threshold.", "threshold_shift_of_all_cells_V": {"mean": -0.161, "standard_error": 0.087, "cells": 124, "mean_from_the_stack_with_no_layer": 0.099}, "r2SCAN": {"vacuum_step_hafnia_less_silica_eV": -0.411, "slab_gap_eV": 3.845, "highest_filled_state_shares": {"O": 0.96, "Si": 0.0, "Hf": 0.04, "B": 0.0, "Ge": 0.0}, "lowest_empty_state_shares": {"O": 0.59, "Si": 0.02, "Hf": 0.15, "B": 0.02, "Ge": 0.21}, "threshold_shift_V": -0.977, "largest_force_left_eV_per_angstrom": 0.081, "dopants": {"B": {"effective_coordination_number": 2.92, "oxygen_bond_angstrom": 1.369, "share_of_its_oxygens_on_Si": 0.0, "share_of_its_oxygens_on_Hf": 0.5}, "Ge": {"effective_coordination_number": 3.93, "oxygen_bond_angstrom": 1.749, "share_of_its_oxygens_on_Si": 0.23, "share_of_its_oxygens_on_Hf": 0.59}}, "Si_O_Si_bridges": 45, "oxygens_on_one_Si": 6, "O_O_bonds": 0}, "structure_from_the_learned_potentials": {"cell_angstrom": [10.5, 10.5, 29.0], "elements": "O O O Si O O Si Si O O O O O O Si O O Si Si O O O Si O O Si Si Si Si O O O Si Si O O O O O O O O O Si O Si O O O O O O Si Si Si O Si O Si O Si O O Si O Si Si O O O O O O O Hf O O O Hf O O O Hf O O O O Hf Hf Hf O Hf Hf Hf O Hf Hf O Hf O Hf Hf O O O Hf Hf O O O O O Hf O O O Hf O O O Hf Hf O Hf O Hf Hf O O O O O O O O O Hf O O O O O O O B O Ge O O O O O O B O O O O O Ge Ge O Ge Ge O O Ge", "tags": "00101011101100111000011000001111010101111000110011001100011111110000110021212221121112122211212111211121221221111212221222212111111222112222121211111111111111111111111", "positions_angstrom": [[1.993, 1.491, 8.923], [4.124, 2.274, 7.526], [2.081, 9.192, 12.146], [9.264, 4.665, 6.002], [8.882, 9.101, 10.112], [5.684, 2.677, 5.495], [4.975, 8.83, 9.097], [3.53, 3.429, 11.486], [7.559, 4.763, 11.985], [8.797, 4.752, 7.556], [7.673, 7.88, 12.007], [0.972, 5.714, 9.739], [2.145, 7.383, 7.986], [10.11, 0.345, 8.678], [6.172, 6.223, 9.273], [10.137, 8.717, 12.707], [3.598, 3.324, 9.86], [0.971, 0.713, 7.916], [4.201, 2.12, 5.92], [4.209, 0.537, 5.558], [8.827, 8.846, 6.011], [3.584, 1.959, 12.225], [8.673, 10.443, 9.251], [0.707, 1.694, 6.633], [6.186, 9.282, 5.991], [2.077, 8.446, 6.753], [9.853, 7.606, 6.321], [4.667, 9.713, 6.379], [4.819, 1.049, 12.77], [4.006, 7.534, 12.586], [7.638, 6.89, 9.525], [6.486, 4.735, 8.749], [0.854, 7.152, 8.951], [8.754, 3.82, 11.504], [7.365, 2.613, 7.625], [4.781, 4.115, 12.233], [4.688, 10.034, 7.967], [5.28, 7.331, 8.438], [1.159, 6.657, 12.192], [0.758, 8.232, 10.159], [4.559, 10.048, 12.289], [10.065, 7.369, 7.948], [2.804, 2.816, 5.347], [7.881, 3.848, 8.543], [3.736, 8.742, 10.147], [7.774, 1.135, 11.924], [1.689, 9.894, 7.358], [1.978, 3.761, 7.624], [10.142, 4.566, 11.757], [5.456, 6.203, 10.732], [3.549, 8.567, 6.078], [7.71, 10.076, 8.015], [3.622, 8.864, 11.761], [1.007, 5.287, 11.324], [2.926, 2.761, 8.493], [8.186, 3.61, 5.329], [1.425, 3.113, 6.239], [6.26, 9.094, 10.072], [8.533, 8.784, 13.064], [8.085, 10.334, 12.83], [7.589, 8.218, 10.432], [8.624, 3.527, 9.906], [7.978, 0.94, 10.317], [0.857, 8.206, 11.774], [9.304, 6.249, 5.585], [7.235, 2.443, 6.003], [7.643, 9.903, 6.404], [7.726, 0.898, 5.712], [8.718, 2.401, 12.288], [2.179, 4.269, 11.766], [0.268, 4.088, 5.668], [0.856, 7.983, 5.77], [8.226, 4.96, 23.619], [2.124, 8.667, 15.211], [1.682, 3.207, 23.243], [1.03, 4.527, 16.558], [8.224, 1.461, 23.615], [0.21, 10.208, 21.858], [9.596, 8.458, 22.144], [9.689, 0.766, 17.565], [3.836, 9.59, 17.567], [0.208, 3.21, 21.856], [8.477, 6.569, 15.776], [9.24, 5.043, 19.93], [9.396, 8.508, 20.0], [2.933, 10.215, 21.66], [9.926, 10.246, 15.257], [1.682, 10.208, 23.245], [1.682, 6.707, 23.239], [6.933, 6.708, 23.247], [6.728, 5.611, 19.191], [6.534, 10.434, 19.972], [4.348, 8.46, 22.141], [3.146, 10.193, 19.442], [2.976, 8.46, 23.611], [1.819, 6.15, 15.871], [8.185, 6.874, 19.479], [1.638, 8.784, 19.608], [6.929, 3.207, 23.244], [4.094, 5.226, 19.975], [8.705, 2.934, 19.399], [0.288, 5.222, 18.438], [0.534, 1.459, 23.671], [4.749, 8.433, 15.269], [2.977, 4.957, 23.609], [9.596, 1.458, 22.144], [0.029, 10.082, 19.235], [5.785, 8.462, 23.671], [5.458, 3.207, 21.853], [2.945, 3.064, 17.535], [9.691, 1.254, 20.104], [7.328, 2.181, 15.2], [5.63, 8.354, 17.268], [2.935, 6.71, 21.655], [0.106, 3.219, 18.641], [5.461, 6.71, 21.857], [4.344, 1.457, 22.144], [0.535, 4.961, 23.669], [1.73, 6.786, 17.68], [8.184, 10.208, 21.66], [6.932, 10.208, 23.243], [9.594, 4.959, 22.144], [8.227, 8.458, 23.617], [1.101, 2.302, 17.11], [0.536, 8.456, 23.67], [2.801, 6.947, 19.506], [3.442, 10.206, 15.729], [6.428, 10.145, 16.548], [8.304, 8.141, 14.504], [3.481, 5.913, 14.869], [5.214, 3.856, 17.584], [8.183, 6.708, 21.661], [0.211, 6.708, 21.849], [5.784, 4.958, 23.668], [4.229, 8.511, 20.062], [9.244, 6.517, 17.737], [4.347, 4.958, 22.139], [5.782, 1.458, 23.67], [2.93, 3.204, 21.656], [2.975, 1.46, 23.619], [7.268, 1.505, 19.273], [8.18, 3.212, 21.659], [4.401, 6.759, 17.938], [5.463, 10.209, 21.851], [9.91, 10.334, 16.647], [6.027, 6.206, 13.715], [5.156, 5.269, 18.609], [8.481, 4.758, 15.109], [1.452, 5.557, 19.88], [4.873, 0.849, 14.432], [0.068, 7.055, 15.24], [4.692, 1.704, 16.761], [10.44, 9.136, 17.194], [4.243, 2.915, 17.328], [4.714, 0.884, 19.918], [1.622, 0.785, 18.716], [6.234, 1.568, 12.217], [1.979, 0.876, 15.925], [8.183, 3.519, 17.578], [4.568, 7.074, 14.184], [8.62, 3.206, 15.921], [10.164, 2.51, 15.679], [6.111, 1.177, 15.844], [5.966, 5.372, 12.183], [6.836, 8.671, 18.96], [6.766, 6.948, 16.598], [0.41, 8.775, 15.413]]}, "structure_after_r2SCAN": {"cell_angstrom": [10.5, 10.5, 29.0], "elements": "O O O Si O O Si Si O O O O O O Si O O Si Si O O O Si O O Si Si Si Si O O O Si Si O O O O O O O O O Si O Si O O O O O O Si Si Si O Si O Si O Si O O Si O Si Si O O O O O O O Hf O O O Hf O O O Hf O O O O Hf Hf Hf O Hf Hf Hf O Hf Hf O Hf O Hf Hf O O O Hf Hf O O O O O Hf O O O Hf O O O Hf Hf O Hf O Hf Hf O O O O O O O O O Hf O O O O O O O B O Ge O O O O O O B O O O O O Ge Ge O Ge Ge O O Ge", "tags": "00101011101100111000011000001111010101111000110011001100011111110000110021212221121112122211212111211121221221111212221222212111111222112222121211111111111111111111111", "positions_angstrom": [[1.993, 1.491, 8.923], [4.124, 2.274, 7.526], [2.007, 9.272, 12.089], [9.264, 4.665, 6.002], [8.84, 9.135, 10.116], [5.684, 2.677, 5.495], [4.942, 8.825, 9.086], [3.468, 3.517, 11.456], [7.464, 4.826, 11.94], [8.797, 4.752, 7.556], [7.625, 7.903, 11.978], [0.925, 5.727, 9.744], [2.145, 7.383, 7.986], [10.11, 0.345, 8.678], [6.147, 6.229, 9.251], [10.047, 8.815, 12.646], [3.572, 3.403, 9.831], [0.971, 0.713, 7.916], [4.201, 2.12, 5.92], [4.209, 0.537, 5.558], [8.827, 8.846, 6.011], [3.492, 2.029, 12.127], [8.664, 10.47, 9.243], [0.707, 1.694, 6.633], [6.186, 9.282, 5.991], [2.077, 8.446, 6.753], [9.853, 7.606, 6.321], [4.667, 9.713, 6.379], [4.739, 1.142, 12.659], [3.943, 7.609, 12.514], [7.604, 6.919, 9.499], [6.486, 4.745, 8.727], [0.854, 7.152, 8.951], [8.685, 3.898, 11.513], [7.365, 2.613, 7.625], [4.696, 4.197, 12.243], [4.688, 10.034, 7.967], [5.256, 7.34, 8.409], [1.077, 6.732, 12.191], [0.723, 8.255, 10.13], [4.48, 10.13, 12.216], [10.065, 7.369, 7.948], [2.804, 2.816, 5.347], [7.881, 3.848, 8.543], [3.678, 8.773, 10.097], [7.688, 1.228, 11.84], [1.689, 9.894, 7.358], [1.978, 3.761, 7.624], [10.063, 4.653, 11.792], [5.404, 6.226, 10.69], [3.549, 8.567, 6.078], [7.71, 10.076, 8.015], [3.547, 8.938, 11.705], [0.933, 5.349, 11.34], [2.926, 2.761, 8.493], [8.186, 3.61, 5.329], [1.425, 3.113, 6.239], [6.216, 9.111, 10.058], [8.438, 8.892, 12.995], [7.963, 10.414, 12.716], [7.547, 8.242, 10.408], [8.621, 3.582, 9.912], [7.962, 1.011, 10.248], [0.782, 8.278, 11.749], [9.304, 6.249, 5.585], [7.235, 2.443, 6.003], [7.643, 9.903, 6.404], [7.726, 0.898, 5.712], [8.625, 2.472, 12.27], [2.11, 4.334, 11.742], [0.268, 4.088, 5.668], [0.856, 7.983, 5.77], [8.036, 5.3, 23.447], [1.963, 8.9, 15.081], [1.492, 3.548, 23.071], [0.802, 4.796, 16.384], [8.034, 1.801, 23.442], [0.02, 10.549, 21.685], [9.407, 8.798, 21.972], [9.487, 1.028, 17.396], [3.654, 9.867, 17.402], [0.018, 3.55, 21.684], [8.304, 6.776, 15.684], [9.067, 5.356, 19.77], [9.211, 8.834, 19.83], [2.743, 10.556, 21.488], [9.787, 10.481, 15.105], [1.492, 10.549, 23.073], [1.493, 7.047, 23.066], [6.743, 7.048, 23.074], [6.544, 5.919, 19.042], [6.35, 10.752, 19.81], [4.159, 8.8, 21.969], [2.969, 10.511, 19.268], [2.787, 8.801, 23.439], [1.661, 6.38, 15.728], [7.998, 7.194, 19.328], [1.461, 9.1, 19.448], [6.739, 3.548, 23.071], [3.908, 5.532, 19.813], [8.519, 3.256, 19.238], [0.118, 5.505, 18.295], [0.344, 1.8, 23.499], [4.631, 8.671, 15.132], [2.787, 5.298, 23.437], [9.406, 1.799, 21.972], [-0.156, 10.405, 19.084], [5.595, 8.802, 23.499], [5.268, 3.548, 21.681], [2.758, 3.407, 17.316], [9.506, 1.586, 19.932], [7.144, 2.437, 15.043], [5.463, 8.632, 17.154], [2.745, 7.05, 21.483], [-0.083, 3.501, 18.46], [5.271, 7.05, 21.685], [4.154, 1.798, 21.971], [0.346, 5.301, 23.497], [1.552, 7.048, 17.517], [7.994, 10.549, 21.488], [6.742, 10.549, 23.071], [9.404, 5.299, 21.972], [8.037, 8.799, 23.445], [0.93, 2.589, 16.935], [0.346, 8.796, 23.498], [2.606, 7.26, 19.35], [3.257, 10.447, 15.57], [6.254, 10.454, 16.495], [8.154, 8.371, 14.462], [3.38, 6.11, 14.831], [5.035, 4.176, 17.409], [7.993, 7.049, 21.489], [0.021, 7.048, 21.677], [5.594, 5.299, 23.496], [4.051, 8.833, 19.884], [9.075, 6.8, 17.602], [4.158, 5.298, 21.967], [5.593, 1.798, 23.498], [2.74, 3.544, 21.484], [2.785, 1.8, 23.447], [7.083, 1.823, 19.131], [7.99, 3.552, 21.487], [4.218, 7.06, 17.789], [5.273, 10.55, 21.678], [9.732, 10.592, 16.488], [5.94, 6.327, 13.696], [4.974, 5.571, 18.452], [8.32, 4.998, 14.933], [1.267, 5.866, 19.738], [4.769, 1.03, 14.312], [-0.099, 7.286, 15.128], [4.504, 2.026, 16.586], [10.276, 9.402, 17.06], [4.061, 3.241, 17.139], [4.527, 1.206, 19.736], [1.437, 1.095, 18.544], [6.136, 1.654, 12.056], [1.814, 1.126, 15.777], [7.997, 3.808, 17.402], [4.49, 7.237, 14.144], [8.448, 3.455, 15.756], [9.988, 2.756, 15.505], [5.936, 1.459, 15.74], [5.884, 5.457, 12.185], [6.668, 8.961, 18.83], [6.589, 7.213, 16.479], [0.25, 8.999, 15.314]]}, "run_times": ["melt and quench of 2 cells with the learned potential PET-MAD, 64 runs (167 atoms): 2,628 to 5,734 s each on 4 vCPUs (AMD EPYC, Intel Xeon).", "r²SCAN relaxation, 127 runs (167 atoms): 89 to 947 s each on 16 vCPUs (AMD EPYC, Intel Xeon).", "HSE06 single point, 4 runs (167 atoms): 550 to 1,149 s each on 16 vCPUs (AMD EPYC, Intel Xeon)."]}